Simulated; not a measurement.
{"formula": "ZnIn2SnSb4", "space_group": "I-42m", "property": "band gap", "method": {"name": "HSE06, without phonons or spin–orbit coupling, but for the values that name the coupling", "program": "dft"}, "notes": ["The change that spin–orbit coupling makes to the gap is from HSE06 made self-consistent with it.", "The gap with the coupling is the one to compare with measurement.", "In our tests on 16 gaps under 4 eV, HSE06 with the coupling was 0.2 eV narrower than measured on average, and it can be 1 eV narrower in an ionic crystal."], "caution": "Some of these results are doubtful; see the notes after them.", "values": {"band_gap_eV": 0.41, "gap_type": "direct", "valence_top_at": "Γ", "conduction_bottom_at": "Γ", "least_direct_gap_eV": 0.41, "band_gap_with_spin_orbit_eV": 0.15, "least_direct_gap_with_spin_orbit_eV": 0.15}, "structure": {"cell": {"a": 6.397, "c": 12.845}, "sites": [["Zn", "2a", 0, 0, 0], ["In", "4d", 0, 0.5, 0.25], ["Sn", "2b", 0, 0, 0.5], ["Sb", "8i", 0.2374, 0.2374, 0.1201]], "relaxed_in": "r²SCAN+rVV10", "starting_structure": "a calculated one, made by putting other elements into a structure from the Materials Project or the Crystallography Open Database and relaxing it with the learned potential PET-OMat"}, "ground_state": {"method": "r²SCAN+rVV10", "program": "dft", "energy_above_hull_meV_per_atom": 5, "band_gap_eV": 0.11, "band_gap_with_spin_orbit_eV": 0.0, "magnetic_order": "none"}, "notes_on_the_results": {"notes": ["In so narrow a gap the coupling may have inverted the bands, which this calculation doesn't check."], "on_the_method": {"known_error": "In our tests on 27 semiconductors to which it gave under 1 eV, HSE06 missed the measured gap by 0.2 eV on average."}}, "run_times": {"this_property": ["HSE06 single point with band energies, 3 runs (8 atoms): from 41 s (32 k-points, bands at 3 k-points) to 75 s (75 k-points, bands at 3 k-points) on 16 vCPUs (AMD EPYC), summing to 2.7 min.", "HSE06 single point (8 atoms, 32 k-points): 25 s on 16 vCPUs (AMD EPYC).", "HSE06+SOC single point (8 atoms, 75 k-points): 7.0 min on 16 vCPUs (AMD EPYC).", "HSE06+SOC single point with band energies, 3 runs (8 atoms, 75 k-points, bands at 3 k-points): 3.3 to 4.0 min each on 32 vCPUs (AMD EPYC), summing to 11 min.", "Together these used 8.4 vCPU-hours."]}}